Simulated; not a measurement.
{"series": "Core levels after adsorption of the compounds MCp2 on Ru(0001), with a quarter layer of O in hcp hollows (2×2)", "what_changes": "the central atom M", "about": "These values are gathered from the members' own records, and the series may have further members that aren't given here. A pair of members is compared in the methods that have both. The methods disagree on it if two put it in opposite orders, each by more than any stated margin, and it's otherwise too close to tell if one is within that margin. Signs are counted likewise. A percentage is null where the mean size is within the margin. Agreement between methods doesn't show that they're right.", "quantities": [{"quantity": "shift of the named atom's line from the free molecule's, in eV", "methods_and_checks": ["Plane-wave PAW DFT in VASP 6.6.1, as the difference of total energies with and without a core hole, corrected on a surface for the hole's periodic images. Each functional takes the same structure, which r²SCAN+rVV10 in our DFT code relaxed, mostly from a learned potential's proposal. Each element's binding energies are tied to one measured line, so the functionals' agreement on their size shows little, and it's their changes between members that test them. The runs have a frozen core, and on our test molecules r²SCAN's 2p shifts of Al, Si, P and S were on average 6 to 7% larger than all-electron PySCF's, by up to 0.6 eV, and some metals' were off by as large a share or more. A small shift whose initial- and final-state parts nearly cancel can be off by a larger one. A member with unlike atoms of an element gives the sort that its note names. Unless the quantity names an element, that atom can be of another element from one member to the next, as the one that binds comes first. Outside metals each face has its own zero, its vacuum level, so a change of binding energy between faces includes that of their potentials, and spectra wouldn't show it as it stands. Members can differ in their site and coverage, and their own records have the known errors."], "members": [{"member": "MgCp2", "note": "2p3/2 of Mg in MgCp2, bonded to 6 C, and to O of the surface; counted from free MgCp2's Mg bonded to 10 C; its own record has a doubt; its sort is unchecked against measurements", "r²SCAN": -0.8, "RPBE": -0.87, "PBEsol": -0.75}, {"member": "RuCp2", "note": "3d5/2 of Ru in RuCp2, bonded to 10 C; counted from free RuCp2's Ru bonded to 10 C; its sort is unchecked against measurements", "r²SCAN": -0.32, "RPBE": -0.43, "PBEsol": -0.32}], "agreement": {"margin": 0.1, "all methods": {"on_each_member's_sign": {"agree": 2, "disagree": 0}, "on_each_pair's_order": {"agree": 1, "disagree": 0}}, "RPBE against r²SCAN": {"on_each_member's_sign": {"agree": 2, "disagree": 0}, "on_each_pair's_order": {"agree": 1, "disagree": 0}, "mean_difference": -0.09, "mean_absolute_difference_as_percent_of_the_mean_size": 16.1, "mean_absolute_difference_in_changes_between_members_as_percent_of_their_mean_size": 8.3}, "PBEsol against r²SCAN": {"on_each_member's_sign": {"agree": 2, "disagree": 0}, "on_each_pair's_order": {"agree": 1, "disagree": 0}, "mean_difference": 0.025, "mean_absolute_difference_as_percent_of_the_mean_size": 4.5, "mean_absolute_difference_in_changes_between_members_as_percent_of_their_mean_size": 10.4}}}, {"quantity": "C 1s binding energy from the Fermi level, in eV", "methods_and_checks": ["Plane-wave PAW DFT in VASP 6.6.1, as the difference of total energies with and without a core hole, corrected on a surface for the hole's periodic images. Each functional takes the same structure, which r²SCAN+rVV10 in our DFT code relaxed, mostly from a learned potential's proposal. Each element's binding energies are tied to one measured line, so the functionals' agreement on their size shows little, and it's their changes between members that test them. The runs have a frozen core, and on our test molecules r²SCAN's 2p shifts of Al, Si, P and S were on average 6 to 7% larger than all-electron PySCF's, by up to 0.6 eV, and some metals' were off by as large a share or more. A small shift whose initial- and final-state parts nearly cancel can be off by a larger one. A member with unlike atoms of an element gives the sort that its note names. Unless the quantity names an element, that atom can be of another element from one member to the next, as the one that binds comes first. Outside metals each face has its own zero, its vacuum level, so a change of binding energy between faces includes that of their potentials, and spectra wouldn't show it as it stands. Members can differ in their site and coverage, and their own records have the known errors."], "members": [{"member": "MgCp2", "note": "1s of C in MgCp2, bonded to H and 2 C, and to Ru of the surface; its own record has a doubt; its sort is unchecked against measurements", "r²SCAN": 283.46, "RPBE": 283.53, "PBEsol": 283.6}, {"member": "CoCp2", "note": "1s of C in CoCp2, bonded to H, 2 C and Co, and to Ru of the surface; its sort is unchecked against measurements", "r²SCAN": 284.94, "RPBE": 284.9, "PBEsol": 285.02}, {"member": "NiCp2", "note": "1s of C in NiCp2, bonded to H and 2 C, and to Ru of the surface; its own record has a doubt; its sort is unchecked against measurements", "r²SCAN": 283.31, "RPBE": 283.37, "PBEsol": 283.47}, {"member": "RuCp2", "note": "1s of C in RuCp2, bonded to H, 2 C and Ru, and to Ru of the surface; its sort is unchecked against measurements", "r²SCAN": 284.5, "RPBE": 284.56, "PBEsol": 284.62}], "agreement": {"margin": 0.1, "all methods": {"on_each_member's_sign": {"agree": 4, "disagree": 0}, "on_each_pair's_order": {"agree": 6, "disagree": 0}}, "RPBE against r²SCAN": {"on_each_member's_sign": {"agree": 4, "disagree": 0}, "on_each_pair's_order": {"agree": 6, "disagree": 0}, "mean_difference": 0.0375, "mean_absolute_difference_as_percent_of_the_mean_size": 0.0, "mean_absolute_difference_in_changes_between_members_as_percent_of_their_mean_size": 5.6}, "PBEsol against r²SCAN": {"on_each_member's_sign": {"agree": 4, "disagree": 0}, "on_each_pair's_order": {"agree": 6, "disagree": 0}, "mean_difference": 0.125, "mean_absolute_difference_as_percent_of_the_mean_size": 0.0, "mean_absolute_difference_in_changes_between_members_as_percent_of_their_mean_size": 4.4}}}, {"quantity": "shift from the substrate's own line, of a surface atom that the species has changed, in eV", "methods_and_checks": ["Plane-wave PAW DFT in VASP 6.6.1, as the difference of total energies with and without a core hole, corrected on a surface for the hole's periodic images. Each functional takes the same structure, which r²SCAN+rVV10 in our DFT code relaxed, mostly from a learned potential's proposal. Each element's binding energies are tied to one measured line, so the functionals' agreement on their size shows little, and it's their changes between members that test them. The runs have a frozen core, and on our test molecules r²SCAN's 2p shifts of Al, Si, P and S were on average 6 to 7% larger than all-electron PySCF's, by up to 0.6 eV, and some metals' were off by as large a share or more. A small shift whose initial- and final-state parts nearly cancel can be off by a larger one. A member with unlike atoms of an element gives the sort that its note names. Unless the quantity names an element, that atom can be of another element from one member to the next, as the one that binds comes first. Outside metals each face has its own zero, its vacuum level, so a change of binding energy between faces includes that of their potentials, and spectra wouldn't show it as it stands. Members can differ in their site and coverage, and their own records have the known errors."], "members": [{"member": "MgCp2", "note": "3d5/2 of surface Ru bonded to 9 Ru, and to C of the species; its own record has a doubt; its sort is unchecked against measurements", "r²SCAN": -0.39, "RPBE": -0.36, "PBEsol": -0.33}, {"member": "CoCp2", "note": "3d5/2 of surface Ru bonded to H and 9 Ru, and to C of the species; its sort is unchecked against measurements", "r²SCAN": -0.36, "RPBE": -0.34, "PBEsol": -0.32}, {"member": "NiCp2", "note": "3d5/2 of surface Ru bonded to 9 Ru, and to C of the species; its own record has a doubt; its sort is unchecked against measurements", "r²SCAN": -0.43, "RPBE": -0.4, "PBEsol": -0.38}, {"member": "RuCp2", "note": "3d5/2 of surface Ru bonded to H and 9 Ru, and to C of the species; its sort is unchecked against measurements", "r²SCAN": -0.4, "RPBE": -0.37, "PBEsol": -0.34}], "agreement": {"margin": 0.1, "all methods": {"on_each_member's_sign": {"agree": 4, "disagree": 0}, "on_each_pair's_order": {"agree": 0, "disagree": 0, "too_close_to_tell": 6}}, "RPBE against r²SCAN": {"on_each_member's_sign": {"agree": 4, "disagree": 0}, "on_each_pair's_order": {"agree": 0, "disagree": 0, "too_close_to_tell": 6}, "mean_difference": 0.0275, "mean_absolute_difference_as_percent_of_the_mean_size": 7.0, "mean_absolute_difference_in_changes_between_members_as_percent_of_their_mean_size": null}, "PBEsol against r²SCAN": {"on_each_member's_sign": {"agree": 4, "disagree": 0}, "on_each_pair's_order": {"agree": 0, "disagree": 0, "too_close_to_tell": 6}, "mean_difference": 0.0525, "mean_absolute_difference_as_percent_of_the_mean_size": 13.3, "mean_absolute_difference_in_changes_between_members_as_percent_of_their_mean_size": null}}}]}